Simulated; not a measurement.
{"material": "amorphous Si₄₆Ag₁₃Ge₁₀Te₃₁", "family": "selector and phase-change alloys", "design": {"base": "Si", "second": "Ag", "second_percent": 13, "third": "Ge", "third_percent": 10, "fourth": "Te", "fourth_percent": 31}, "nominal_atomic_percent": {"Ag": 13.0, "Ge": 10.0, "Si": 46.0, "Te": 31.0}, "method": "One cell of this glass, which learned potentials quenched from the melt and DFT then relaxed. One cell's values scatter about the glass's. The melts were cooled under a load, which was chosen to bring six trial glasses near their measured densities. So fast a quench leaves more disorder than a real glass has, and the composition may really crystallise or unmix. VASP then calculated the cells in r²SCAN+rVV10 at one k-point, without spin. A cell counts as relaxed if no force is over 0.15 eV/Å. A learned potential proposes how the ions follow a strain or a field, and directions in which it slides are pinned. That can leave one cell's modulus a fifth too high. The moduli are Voigt's averages, an upper bound. Neighbours are counted within 0.4 Å of the sum of their covalent radii but not across four-membered rings, and their means are over the atoms. The mean bond length averages each kind of bond's median. The formation energy is from the elements' crystals and molecules, whose runs had their own cutoff and k-meshes, with no correction. The electrons' responses are plain r²SCAN's. The spectrum is of independent electrons on a finer mesh, with the empty bands raised by HSE06's shift. Tauc's line is fitted where α is 100,000 to 400,000 per cm. The index is at 1550 nm, from that spectrum alone. The index leaves out the defects' absorption, below the Tauc gap or under 0.25 eV in r²SCAN. A nearly gapless cell's index can be a fifth from the others'.", "check_against_measurements": {"summary": "Against measurements on chalcogenide films and glasses, this method's mean error, and its root-mean-square error in a change, were: density 3% low and 4% (32 cases, and 1 with no value); Young's modulus 14% low and 20% (32 cases); index 7% high and 11% (18 cases); dielectric constant κ 4% high and 24% (8 cases, and 2 with no value); Tauc gap 22% low and 29% (27 cases). Over amorphous materials of all sorts, they were 1% high and 2% for 50 bond lengths, and 1% high and 13% for 53 coordination numbers. Between like materials the Tauc gap did no better than predicting no change. There were too few cases to judge dielectric constant κ. No formation energy or thermal conductivity was compared.", "properties": {"density": {"bar": "met", "least_change_taken_as_resolved": "10%"}, "Young's modulus": {"bar": "missed, with an error in a change of 20%, against a bar of 13% and 44% for predicting no change", "least_change_taken_as_resolved": "22%"}, "refractive index": {"bar": "missed, with an error in a change of 11%, against a bar of 3.5% and 22% for predicting no change", "least_change_taken_as_resolved": "13%"}, "mean bond length": {"bar": "missed, with an error in a change of 2.7% among films, against a bar of 2% and 22% for predicting no change", "least_change_taken_as_resolved": "4%"}, "mean coordination number": {"bar": "missed, with an error in a change of 13% (15% among films), against a bar of 10% and 69% for predicting no change", "least_change_taken_as_resolved": "17%"}}, "failed": {"Tauc gap, between like materials": "an error in a change of 29%, against a bar of 9% and 24% for predicting no change"}}, "atoms_in_the_cell": {"Ag": 14, "Ge": 10, "Si": 47, "Te": 32}, "density_g_per_cm3": 4.841, "youngs_modulus_gpa": 47.027, "mean_coordination": 3.981, "mean_bond_length_angstrom": 2.577, "formation_energy_ev_per_atom": 0.143, "refractive_index": 4.433, "tauc_gap_ev": 0.39, "bulk_modulus_gpa": 35.286, "shear_modulus_gpa": 18.401, "hse06_gap_between_levels_at_gamma_ev": 0.408, "failures": ["It gave no response to a field. Its gap in r²SCAN is under 0.25 eV, which is too narrow for a finite field."], "structure_from_the_learned_potential": {"cubic_cell_side_angstrom": 13.792, "positions_angstrom": {"Ag": [[1.921, 9.461, 6.173], [2.843, 12.027, 4.982], [13.627, 5.055, 12.857], [6.986, 1.136, 2.642], [10.643, 6.506, 3.652], [11.211, 6.742, 12.94], [10.955, 3.761, 12.887], [3.724, 10.132, 3.102], [9.702, 3.274, 10.341], [2.919, 12.642, 2.065], [8.236, 0.658, 5.036], [11.964, 5.356, 1.381], [1.818, 11.503, 10.248], [4.401, 5.511, 3.277]], "Ge": [[5.329, 6.065, 13.199], [12.499, 1.339, 6.942], [8.295, 3.514, 2.311], [4.639, 1.108, 1.133], [11.585, 0.348, 9.171], [0.438, 1.933, 4.681], [6.765, 12.449, 3.749], [0.458, 5.547, 4.635], [9.19, 0.083, 13.553], [5.672, 9.268, 1.738]], "Si": [[11.316, 11.9, 2.135], [11.908, 1.807, 11.174], [6.331, 2.995, 0.962], [4.6, 4.531, 1.063], [6.571, 8.69, 11.405], [7.51, 5.203, 12.647], [11.732, 11.165, 11.863], [9.757, 9.335, 9.003], [6.365, 1.77, 8.763], [11.518, 2.777, 1.366], [4.555, 2.933, 11.719], [11.32, 12.684, 13.621], [8.606, 4.103, 6.698], [5.219, 8.438, 13.299], [1.338, 10.466, 13.372], [6.651, 11.943, 9.993], [9.529, 6.996, 9.47], [2.957, 8.876, 12.68], [4.47, 1.32, 5.194], [4.949, 8.802, 9.663], [9.151, 5.042, 0.54], [4.501, 5.167, 11.1], [12.938, 0.403, 12.845], [4.712, 13.734, 3.309], [7.663, 6.676, 10.828], [1.448, 8.249, 2.35], [13.505, 1.693, 0.883], [7.624, 0.27, 10.031], [7.498, 12.12, 13.65], [13.267, 10.824, 2.985], [7.667, 10.734, 11.71], [8.51, 1.542, 11.747], [1.145, 3.448, 0.514], [1.525, 10.554, 1.893], [6.136, 5.596, 9.429], [3.352, 2.86, 13.762], [6.808, 2.947, 12.476], [7.547, 3.803, 8.789], [9.779, 10.91, 10.715], [13.38, 3.441, 7.868], [9.619, 1.462, 1.746], [9.504, 12.846, 9.336], [7.359, 11.003, 1.909], [7.661, 3.19, 4.689], [9.043, 6.987, 1.804], [2.823, 8.21, 10.408], [9.835, 6.009, 7.323]], "Te": [[3.99, 1.598, 9.661], [5.231, 3.77, 5.344], [10.702, 0.103, 3.632], [0.071, 11.402, 5.355], [9.571, 10.23, 2.925], [9.924, 1.941, 7.112], [6.111, 0.178, 6.814], [2.69, 7.437, 4.414], [1.153, 9.142, 8.824], [1.908, 3.712, 2.998], [5.328, 10.758, 5.273], [9.201, 8.454, 13.566], [13.071, 9.176, 12.546], [12.726, 8.23, 2.721], [4.368, 11.248, 9.135], [12.381, 5.699, 7.168], [5.125, 12.943, 13.202], [1.886, 6.937, 0.219], [0.277, 2.88, 10.287], [1.5, 12.954, 12.613], [8.057, 11.087, 7.9], [6.792, 7.264, 3.039], [2.176, 5.794, 10.399], [9.479, 7.942, 5.732], [11.63, 3.861, 3.744], [1.708, 4.212, 6.7], [5.518, 7.354, 7.66], [2.312, 0.646, 6.28], [0.464, 0.066, 2.635], [11.482, 5.633, 10.49], [11.399, 9.531, 7.114], [12.89, 11.912, 9.663]]}}, "structure_relaxed_by_dft": {"cubic_cell_side_angstrom": 13.787, "positions_angstrom": {"Ag": [[2.208, 9.74, 6.177], [2.739, 12.208, 4.835], [13.652, 4.77, 12.416], [6.821, 1.028, 2.631], [10.485, 6.514, 3.689], [11.184, 6.222, 13.116], [10.653, 3.385, 12.603], [3.914, 10.649, 2.889], [9.344, 3.54, 10.165], [2.601, 13.039, 1.935], [8.034, 0.572, 5.085], [13.207, 5.49, 1.289], [1.946, 11.601, 10.296], [4.292, 5.588, 3.127]], "Ge": [[5.269, 6.089, 13.172], [12.537, 1.46, 7.02], [8.225, 3.363, 2.295], [4.487, 1.025, 1.087], [11.695, 0.317, 9.203], [0.318, 2.125, 4.83], [6.689, 12.323, 3.78], [0.696, 5.574, 4.8], [9.167, 0.034, 13.53], [5.681, 9.197, 1.745]], "Si": [[11.323, 11.901, 2.176], [12.084, 1.706, 11.241], [6.218, 2.922, 1.018], [4.498, 4.473, 0.969], [6.61, 8.662, 11.407], [7.428, 5.148, 12.644], [11.799, 11.153, 11.921], [9.816, 9.287, 9.014], [6.366, 1.729, 8.732], [11.306, 2.789, 1.162], [4.457, 2.936, 11.67], [11.339, 12.675, 13.655], [8.595, 4.046, 6.611], [5.224, 8.478, 13.28], [1.381, 10.503, 13.497], [6.754, 11.986, 10.062], [9.489, 6.932, 9.462], [2.981, 8.972, 12.703], [4.415, 1.328, 5.195], [4.962, 8.842, 9.711], [9.115, 4.772, 0.438], [4.402, 5.188, 11.081], [13.037, 0.335, 12.938], [4.601, 13.608, 3.344], [7.609, 6.601, 10.808], [1.528, 8.359, 2.505], [13.373, 1.792, 0.9], [7.718, 0.339, 10.059], [7.529, 12.028, 13.665], [13.244, 10.789, 3.067], [7.766, 10.676, 11.704], [8.538, 1.663, 11.804], [1.066, 3.522, 0.479], [1.573, 10.646, 2.023], [6.026, 5.608, 9.379], [3.214, 2.821, 13.667], [6.677, 2.891, 12.51], [7.373, 3.824, 8.618], [9.877, 10.887, 10.716], [13.466, 3.546, 7.902], [9.573, 1.359, 1.745], [9.58, 12.857, 9.361], [7.368, 10.902, 1.918], [7.608, 3.083, 4.644], [9.134, 6.803, 1.655], [2.798, 8.317, 10.419], [9.812, 5.941, 7.311]], "Te": [[3.998, 1.515, 9.658], [5.196, 3.776, 5.257], [10.508, 0.048, 3.722], [0.026, 11.411, 5.444], [9.614, 10.141, 2.837], [9.89, 1.909, 7.139], [5.962, 0.087, 6.853], [2.743, 7.498, 4.554], [1.224, 9.144, 8.7], [2.071, 3.8, 2.952], [5.2, 10.645, 5.375], [9.44, 8.301, 13.434], [13.13, 9.172, 12.678], [12.759, 8.208, 2.934], [4.44, 11.312, 9.218], [12.381, 5.754, 7.156], [5.193, 12.888, 13.111], [1.92, 7.07, 0.321], [0.426, 2.815, 10.323], [1.648, 12.997, 12.801], [8.175, 11.124, 7.903], [6.714, 7.066, 2.932], [2.064, 5.9, 10.478], [9.313, 7.899, 5.763], [11.778, 4.098, 3.298], [1.894, 4.359, 6.947], [5.467, 7.416, 7.662], [2.217, 0.727, 6.284], [0.168, 0.269, 2.832], [11.429, 5.565, 10.5], [11.353, 9.405, 6.996], [13.039, 11.915, 9.74]]}}, "run_times": ["melt and quench on the learned potential PET-MAD-S 1.6 (with VASP's single points, to correct its pressure), 6 runs (97 to 103 atoms): 2,835 to 6,716 s each on 4 vCPUs (AMD EPYC, Intel Xeon).", "r²SCAN+rVV10 relaxation in VASP, 6 runs (97 to 103 atoms): 607 to 1,175 s each on 16 vCPUs (AMD EPYC).", "a step, with no result, 4 runs: 60 to 102 s each on 16 vCPUs (AMD EPYC, Intel Xeon).", "r²SCAN+rVV10 elastic constants in VASP, 6 runs (97 to 103 atoms): 573 to 1,263 s each on 16 vCPUs (AMD EPYC, Intel Xeon).", "HSE06 levels in VASP, 4 runs (97 to 103 atoms): 115 to 189 s each on 16 vCPUs (AMD EPYC, Intel Xeon).", "r²SCAN optical spectrum in VASP, 4 runs (97 to 103 atoms): 397 to 534 s each on 16 vCPUs (AMD EPYC, Intel Xeon)."]}